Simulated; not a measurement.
{"formula": "Mg3N2", "space_group": "P6_3/mmc", "property": "band gap", "method": {"name": "HSE06, without phonons or spin–orbit coupling, but for the values that name the coupling", "program": "dft", "known_error": "In our tests on 150 semiconductors to which it gave 1 to 4 eV, HSE06 missed the measured gap by 0.3 eV on average, and was up to about 1 eV too narrow in ionic ones."}, "caution": "The crystal's structure or ground state is in some doubt; see the notes after the results.", "structure": {"cell": {"a": 3.458, "c": 12.08}, "sites": [["Mg", "2b", 0, 0, 0.25], ["Mg", "4f", "1/3", "2/3", 0.0793], ["N", "2a", 0, 0, 0], ["N", "2c", "1/3", "2/3", 0.25]], "relaxed_in": "r²SCAN", "starting_structure": "a guess, made by putting other elements into another crystal's structure, and relaxing or resizing it with learned potentials"}, "values": {"band_gap_eV": 2.51, "gap_type": "direct", "valence_top_at": "Γ", "conduction_bottom_at": "Γ", "least_direct_gap_eV": 2.51, "band_gap_with_spin_orbit_eV": 2.5}, "measured": ["Measured on Mg3N2 (anti-bixbyite, Ia-3): band gap 2.8 eV.", "Measured on Mg3N2 (Ia-3): band gap 2.8 eV."], "ground_state": {"method": "r²SCAN", "program": "dft", "energy_above_hull_meV_per_atom": 67, "band_gap_eV": 1.94, "magnetic_order": "none"}, "notes_on_the_results": {"notes": ["The gap with spin–orbit coupling is HSE06's, less the 0.01 eV that the coupling takes from the gap in r²SCAN on this structure.", "The remaining notes are on the crystal's structure and ground state.", "The crystal lies 67 meV per atom above another structure of this formula, one from the Materials Project in space group Ia-3."]}, "run_times": {"this_property": ["HSE06 single point with band energies (10 atoms, 98 k-points, bands at 3 k-points): 16 s on 16 vCPUs (AMD EPYC).", "r²SCAN+SOC single point with band energies (10 atoms, 98 k-points, with a search for the band edges over many further k-points): 9 s on 16 vCPUs (AMD EPYC).", "Together these used 6.7 vCPU-minutes.", "Of these, the runs added for a study of the band edges with spin–orbit coupling (methods run: r²SCAN+SOC) used 2.4 vCPU-minutes.", "A calculation may also rest on runs that weren't added for it."]}}